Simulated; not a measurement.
{"formula": "Cr2O5", "space_group": "P-1", "property": "magnetic ground state among collinear orders", "method": {"name": "r²SCAN+U+rVV10 (U = 1 eV on Cr)", "program": "dft", "known_error": "On oxides and halides with a U in our tests, it told rightly whether a magnet has a net moment or is an antiferromagnet in 158 of 184, missed measured ordered moments by 0.3 μB on average, and gave an order to 10 of 11 that really have none. Its competing phases and elements may have used any of our builds. Put on one zero, their energies agreed within 0.13 meV per atom in nine of ten, but about one magnetic run in fifty ended in another state."}, "notes": ["The moments are spins alone, and a site's is that within a sphere whose radius is about 0.4 of its atom's shortest bond.", "A label such as Cr2 counts that element's sites, in the structure's order."], "caution": "Some of these results are doubtful; see the notes after them.", "values": {"magnetic_order": "antiferromagnetic", "kind_of_order_is_decided_in_this_method": true, "net_moment_μB_per_formula_unit": 0.0, "site_moments_μB": {"Cr2": [0.71, -0.71], "Cr1": [0.75, -0.75], "O5": [0.04, -0.04], "O1": [0.1, -0.1], "O2": [0.14, -0.14]}, "list_of_orders": [{"order": "the ground state's order (spins opposed in none of the Cr1–Cr1 pairs at 3.02 Å, half of the Cr1–Cr2 pairs at 3.22 Å, none at 3.48 Å and none of the Cr1–Cr1 pairs at 4.51 Å)", "energy_meV_per_magnetic_atom": -15.1}, {"order": "spins opposed in none of the Cr1–Cr1 pairs at 3.02 Å, half of the Cr1–Cr2 pairs at 3.22 Å, none at 3.48 Å and all of the Cr1–Cr1 pairs at 4.51 Å", "energy_meV_per_magnetic_atom": -14.3}, {"order": "spins opposed in all of the Cr1–Cr1 pairs at 3.02 Å, all of the Cr1–Cr2 pairs at 3.22 Å, none at 3.48 Å and all of the Cr1–Cr1 pairs at 4.51 Å", "energy_meV_per_magnetic_atom": -8.5}, {"order": "parallel spins", "energy_meV_per_magnetic_atom": 0}, {"order": "spins opposed in all of the Cr1–Cr1 pairs at 3.02 Å, half of the Cr1–Cr2 pairs at 3.22 Å, all at 3.48 Å and none of the Cr1–Cr1 pairs at 4.51 Å", "energy_meV_per_magnetic_atom": 7.2}]}, "structure": {"cell": {"a": 4.702, "b": 6.168, "c": 6.477, "alpha": 77.2, "beta": 88.82, "gamma": 87.67}, "sites": [["Cr", "2i", 0.3702, 0.1917, 0.3385], ["Cr", "2i", 0.3898, 0.7302, 0.1803], ["O", "2i", 0.058, 0.7409, 0.1756], ["O", "2i", 0.0424, 0.2064, 0.3601], ["O", "2i", 0.4914, 0.885, 0.3773], ["O", "2i", 0.5007, 0.4634, 0.3084], ["O", "2i", 0.4378, 0.206, 0.0571]], "relaxed_in": "r²SCAN+U+rVV10 (U = 1 eV on Cr)", "starting_structure": "a guess, made by putting other elements into another crystal's structure, and relaxing or resizing it with learned potentials"}, "ground_state": {"method": "r²SCAN+U+rVV10", "program": "dft", "energy_above_hull_meV_per_atom": 169}, "notes_on_the_results": {"notes": ["By their coarse meshes of k-points, the list's energies can be several meV off.", "The crystal's relaxation moved far from the starting structure.", "Another structure of this formula, one from the Materials Project in space group Pmmn, lies 58 meV per atom below the crystal.", "Spins are parallel out to 3.23 Å, and opposed in all of the Cr1–Cr2 pairs at 3.26 Å and in none at 3.47 Å. The spins form (010) layers 2.8 to 3.2 Å apart, two up and two down. The pairs that O bridges at over 140° are Cr–O–Cr at 3.46 Å (158°), all parallel.", "This is the lowest state found from 40 collinear starts. The list's distances and energies, per Cr, are from rougher runs with fewer k-points, on the structure relaxed from parallel spins. With the two compared states relaxed and with the full k-points, this state lies 26 meV per Cr below parallel spins. The list leaves out further states, from −8.0 up.", "The electrons with a U may settle in several states, and this is the lowest that a search found in this cell.", "In our tests on oxides of tetravalent or pentavalent Cr, so narrow a gap in r²SCAN with a U was typically a quarter of HSE06's. So it may be several times too narrow, though the only one that we could set against measurement was too wide."]}}